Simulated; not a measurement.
{"formula": "NaAgMnTe2", "space_group": "P3m1", "property": "refractive index and optical absorption", "method": {"name": "r²SCAN+rVV10 by independent particles, moved to HSE06's gap, without excitons, local fields, phonons or spin–orbit coupling", "program": "dft", "known_error": "We have no test on magnets, and in our tests on 54 other crystals with direct gaps over 1.2 eV, it missed the refractive index measured below the gap by 3% on average."}, "notes": ["In a magnet one shift for all transitions is crude, and those within an ion's own shell, which colour many such crystals, are missing. Its magnetic order, with its orbitals, has less symmetry than the given structure, and so adds to any difference between polarisations. Domains, or warmth, would average that part out. If p, d or f levels of Te form a band edge, spin–orbit coupling mixes them, which can brighten a weak or forbidden transition, though not one that parity forbids, and can shrink the spread between polarisations.", "The onsets share the error of HSE06's gap. In our tests on eight chalcogenides of divalent manganese, HSE06 missed the measured gap by 0.3 eV on average, and was about 1 eV too narrow in the one oxide.", "The remaining notes are on the crystal's structure and ground state.", "A non-collinear magnetic order, of which none was calculated, may be lower.", "Without a U, the gap in r²SCAN+rVV10 of a compound with moments on an open d shell can be several times too narrow.", "With spin–orbit coupling a gap in r²SCAN+rVV10 is usually too narrow, so it needn't be nearer the real one than the gap without.", "r²SCAN+rVV10 can choose the wrong magnetic order, or give one to a crystal that really has none."], "caution": "Some of these results are doubtful; see the notes after them.", "values": {"refractive_index_at_long_wavelengths": 2.64, "electronic_permittivity": 6.99, "refractive_index_at_589_nm": 2.99, "refractive_index_at_589_nm_by_polarisation": {"across c": 2.99, "along c": 3.0}, "birefringence_at_long_wavelengths": 0.028, "birefringence_at_589_nm": 0.114, "abbe_number": null, "onset_of_direct_absorption_at_1_per_μm_eV": 1.91, "onset_above_band_gap_eV": 0.13, "onset_of_direct_absorption_at_10_per_μm_eV": 2.72, "direct_absorption_at_589_nm_per_μm": 3.6, "efficiency_of_an_ideal_solar_cell_0.5_μm_thick_by_direct_absorption_percent": 24.1}, "structure": {"cell": {"a": 4.515, "c": 7.622}, "sites": [["Na", "1a", 0, 0, 0], ["Ag", "1b", "1/3", "2/3", 0.3627], ["Mn", "1c", "2/3", "1/3", 0.5886], ["Te", "1b", "1/3", "2/3", 0.7341], ["Te", "1c", "2/3", "1/3", 0.2306]], "relaxed_in": "r²SCAN+rVV10", "starting_structure": "a calculated one, made by putting other elements into a structure from the Materials Project or the Crystallography Open Database and relaxing it with the learned potential PET-OMat"}, "ground_state": {"method": "r²SCAN+rVV10", "program": "dft", "energy_above_hull_meV_per_atom": 6, "magnetic_order": "antiferromagnetic"}, "notes_on_the_results": {"notes": ["Every transition is moved up by 0.44 eV, which makes the least direct gap 1.78 eV, as in HSE06. That is also its band gap.", "The transition across r²SCAN+rVV10's least direct gap is weak: its Kane energy 2|p|²/m is 0.61 eV, as a mean over polarisations (0.91 across c and 0.00 along c). The first transition at that point whose mean Kane energy is 1 eV or more lies 0.21 eV higher.", "Some polarisation reaches 1 per μm at 1.80 eV, and at 2.08 eV all of them do, a spread of 0.29 eV. By axis, it is first reached at 1.83 eV across c and 2.06 eV along c.", "Up to 9 eV, the mean ε₂, smoothed by 0.1 eV, has peaks of 9.0 at 5.4 eV and 10 at 6.2 eV.", "Light of 589 nm lies above the direct gap, so the index there is the real part of a complex one, which we haven't tested and which can change fast with the wavelength. The mean index rises by 0.1662 from 656 to 486 nm, for an Abbe number of 12.0, which doesn't count, since the crystal absorbs at or near those wavelengths.", "Sunlight (AM1.5G) offers 20.2 mA/cm² above the band gap of 1.78 eV, of which a film 500 nm thick on a mirror, with no reflection at its front, absorbs 17.8. With only the radiative loss of a perfect absorber with that gap, a film's efficiency would be 24.1%.", "The order of its spins splits polarisations that the given structure makes alike, so the spread of the onsets is unsure, and the birefringence may owe something to that order.", "Spin–orbit coupling, which is left out, narrows the band gap by an estimated 0.16 eV, and may move the onsets by as much. The absorption at 589 nm could then be much stronger."]}, "run_times": {"this_property": ["HSE06 single point with band energies (10 atoms, 45 k-points, bands at 7 k-points, spin-polarised): 59 s on 16 vCPUs (AMD EPYC).", "r²SCAN+rVV10 single point with independent-particle optics (10 atoms, 144 k-points, 36-point k-mesh for the optics, 134 bands, k·p interpolation between the k-points, spin-polarised): 93 s on 16 vCPUs (Intel Xeon).", "r²SCAN+rVV10 single point with independent-particle optics (10 atoms, 144 k-points, 1 k-point for the optics, 26 empty bands, spin-polarised): 79 s on 16 vCPUs (Intel Xeon).", "Together these used 62 vCPU-minutes."]}}